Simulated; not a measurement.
{"formula": "Ca2ZnN", "space_group": "Cmcm", "property": "electric field gradients and quadrupole couplings", "method": {"name": "r²SCAN", "program": "dft", "known_error": "In our tests on 74 crystals, 83 quadrupole couplings of various elements lay typically 10% from the measured ones, and within 25% four times in five, though small ones can be far off."}, "notes": ["The gradients are for atoms at rest. Vzz is the tensor's principal value of largest size. A coupling is the size of eQVzz/h, for the isotope's tabulated quadrupole moment Q (Stone, IAEA, INDC(NDS)-0833, 2021). A site's number counts its element's sites in the structure's order."], "caution": "Some of these results are doubtful; see the notes after them.", "values": {"sites": {"Ca1": {"Vzz_1e21_V_per_m2": 5.78, "asymmetry": 0.22, "isotope": "43Ca", "quadrupole_coupling_size_MHz": 5.7, "highest_NQR_line_MHz": 1.22}, "Ca2": {"Vzz_1e21_V_per_m2": -5.04, "asymmetry": 0.04, "isotope": "43Ca", "quadrupole_coupling_size_MHz": 4.97, "highest_NQR_line_MHz": 1.07}, "Zn": {"Vzz_1e21_V_per_m2": -6.44, "asymmetry": 0.17, "isotope": "67Zn", "quadrupole_coupling_size_MHz": 19.0, "highest_NQR_line_MHz": 5.66}, "N": {"Vzz_1e21_V_per_m2": -1.0, "asymmetry": 0.99, "isotope": "14N", "quadrupole_coupling_size_MHz": 0.493, "highest_NQR_line_MHz": 0.492}}}, "structure": {"cell": {"a": 3.532, "b": 19.088, "c": 4.829}, "sites": [["Ca", "4c", 0, 0.1117, 0.25], ["Ca", "4c", 0, 0.2822, 0.25], ["Zn", "4c", 0, 0.4728, 0.25], ["N", "4c", 0, 0.6951, 0.25]], "relaxed_in": "r²SCAN", "starting_structure": "a calculated one, made by putting other elements into a structure from the Materials Project or the Crystallography Open Database and relaxing it with the learned potential PET-OMat"}, "ground_state": {"method": "r²SCAN", "program": "dft", "energy_above_hull_meV_per_atom": 62, "magnetic_order": "none"}, "notes_on_the_results": {"notes": ["By Löwdin's projections, N's p orbital along the axis of Vzz holds 1.47 electrons, and the two across it 1.44 each on average. These counts move charge from anions to cations, so they compare only between sites with like neighbours, and to about 0.03 electron. In our tests an imbalance of under 0.2 electron followed the gradient poorly.", "At Ca1, Ca2 and Zn, a coarser mesh of k-points may change the gradient by up to a quarter, or by 0.04 × 10²¹ V/m² where it is small.", "Where the asymmetry is near 1, Vzz's sign and axis say little."]}, "run_times": {"this_property": ["r²SCAN single point with electric field gradients, 2 runs (8 atoms): 14 s (1,120 k-points) and 30 s (2,500 k-points) on 16 vCPUs (Intel Xeon).", "r²SCAN single point (8 atoms, 560 k-points): 37 s on 4 vCPUs (Intel Xeon).", "Together these used 14 vCPU-minutes."]}}